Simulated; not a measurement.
{"formula": "LaGdSi2I2", "space_group": "P3m1", "property": "relaxed structure and formation energy", "method": {"name": "r²SCAN+rVV10", "program": "dft", "known_error": "On layered crystals in our tests, it missed measured formation enthalpies by 0.08 eV per atom and volumes by 1.9% on average. Its competing phases and elements may have used any of our builds. Put on one zero, their energies agreed within 0.13 meV per atom in nine of ten, but about one magnetic run in fifty ended in another state."}, "notes": ["A learned potential took the relaxation's first steps, and DFT finished it. No distortion of lower symmetry was looked for, except any that an order of spins or orbitals brings, so the crystal may be unstable against one.", "The values with spin–orbit coupling rest on a further run, with no atom moved and the spins started along c. All the others leave it out.", "The hull is built from a list of measured and predicted phases of these elements, in the same method. Most of those were relaxed by a learned potential and then loosely by DFT, which in a few left the potential's cell as it was.", "The states at the Fermi level are averaged over about 0.1 eV.", "A label such as Si1 counts that element's sites, in the structure's order.", "Our list of phases has no other structure of this formula, so none was compared.", "Without a U, r²SCAN+rVV10 can turn an insulating oxide or halide with moments into a metal."], "caution": "Some of these results are doubtful; see the notes after them.", "values": {"formation_energy_eV_per_atom": -1.216, "energy_above_hull_meV_per_atom": 9, "cohesive_energy_eV_per_atom": 4.73, "band_gap_eV": 0.0, "states_at_fermi_level_per_eV_per_atom": 0.3, "unenhanced_sommerfeld_coefficient_mJ_per_K2_per_mol_of_atoms": 0.71, "density_g_per_cm3": 5.76, "volume_Å3_per_atom": 29.11, "magnetic_order": "antiferromagnetic", "kind_of_order_is_decided_in_this_method": false, "net_moment_μB_per_formula_unit": 0.0, "formation_energy_with_spin_orbit_eV_per_atom": -1.209, "band_gap_with_spin_orbit_eV": 0.0, "states_at_fermi_level_with_spin_orbit_per_eV_per_atom": 0.3, "dimensions_of_bonding": 2, "is_polar": true, "nearest_neighbours_Å": {"Si–Si": 2.41, "Gd–Si": 3.02, "La–Si": 3.12, "Gd–I": 3.16, "La–I": 3.26}, "neighbours": {"La": "6 Si (3 at 3.12 and 3 at 3.22 Å) and 3 I at 3.26 Å", "Gd": "6 Si (3 at 3.02 and 3 at 3.11 Å) and 3 I at 3.16 Å", "Si1": "3 Si at 2.41 Å, 3 Gd at 3.11 Å and 3 La at 3.12 Å", "Si2": "3 Si at 2.41 Å, 3 Gd at 3.02 Å and 3 La at 3.22 Å", "I1": "3 Gd at 3.16 Å [IGd₃ trigonal pyramid]", "I2": "3 La at 3.26 Å [ILa₃ trigonal pyramid]"}, "shortest_distances_of_other_pairs_Å": {"La–Gd": 3.97}, "lowest_mixture_of_other_formulas": [{"formula": "LaI3", "space_group": "Cmcm", "share_of_atoms": 0.333, "formation_energy_eV_per_atom": -1.773, "structure_is_from": "the Materials Project"}, {"formula": "Gd10Si17", "space_group": "Imm2", "share_of_atoms": 0.321, "formation_energy_eV_per_atom": -0.718, "structure_is_by_analogy": true}, {"formula": "LaSiI", "space_group": "P-3m1", "share_of_atoms": 0.25, "formation_energy_eV_per_atom": -1.28, "structure_is_from": "the Materials Project"}, {"formula": "GdSi", "space_group": "Cmcm", "share_of_atoms": 0.095, "formation_energy_eV_per_atom": -0.877, "structure_is_by_analogy": true}], "energy_above_that_mixture_meV_per_atom": 9}, "structure": {"cell": {"a": 4.162, "c": 11.647}, "sites": [["La", "1a", 0, 0, 0], ["Gd", "1a", 0, 0, 0.3405], ["Si", "1b", "1/3", "2/3", 0.1705], ["Si", "1c", "2/3", "1/3", 0.1841], ["I", "1b", "1/3", "2/3", 0.5161], ["I", "1c", "2/3", "1/3", 0.8105]], "relaxed_in": "r²SCAN+rVV10", "before_relaxation": {"source": "a calculated one from the Open Quantum Materials Database", "space_group": "P3m1", "cell": {"a": 4.185, "c": 12.561}, "sites": [["La", "1a", 0, 0, 0], ["Gd", "1a", 0, 0, 0.3155], ["Si", "1b", "1/3", "2/3", 0.1576], ["Si", "1c", "2/3", "1/3", 0.1701], ["I", "1b", "1/3", "2/3", 0.4785], ["I", "1c", "2/3", "1/3", 0.8241]]}}, "notes_on_the_results": {"notes": ["The crystal's relaxation moved far from the starting structure.", "Through its 3 I, La shares corners with 6 La (La–I–La 79°). Through its 3 I, Gd shares corners with 6 Gd (Gd–I–Gd 83°). That count leaves out Si.", "The strongest bonds, judged by their lengths, form layers, and the shortest contact between those is I–I at 4.19 Å.", "The formation energy is relative to double hcp La, ferromagnetic hcp Gd, diamond Si and solid I₂.", "The GdSi in the mixture lies 13 meV per atom below a measured form, which is in space group Pnma (COD 9007791).", "The magnetic order is undecided, since the lowest states are too close to rank with confidence.", "r²SCAN+rVV10 can choose the wrong magnetic order in a metal."]}, "run_times": {"relaxation_and_ground_state": ["The learned potential PET-OMat, first guess at the structure, which DFT may not use (6 atoms): 11 s on 4 vCPUs (AMD EPYC).", "r²SCAN+rVV10 single point, 7 runs (6 atoms, spin-polarised): from 15 s (72 k-points) to 33 s (300 k-points, light settings) on 4 vCPUs (Intel Xeon), summing to 3.0 min.", "r²SCAN+rVV10 single point, 7 runs (spin-polarised, light settings): from 4 s (12 atoms, 144 k-points) to 40 s (24 atoms, 72 k-points) on 16 vCPUs, summing to 2.0 min.", "r²SCAN+rVV10 relaxation, 5 runs (spin-polarised): from 15 s (6 atoms, 576 k-points, 5 steps) to 71 s (24 atoms, 144 k-points, 4 steps) on 16 vCPUs, summing to 3.0 min.", "r²SCAN+rVV10 single point with band energies (24 atoms, 144 k-points, bands at 123 k-points, spin-polarised): 2.3 min on 16 vCPUs (AMD EPYC).", "r²SCAN+rVV10 single point with density of states (24 atoms, 36 k-points, 288-point k-mesh for the density of states, spin-polarised): 2.1 min on 16 vCPUs (Intel Xeon).", "r²SCAN+rVV10+SOC single point with density of states (24 atoms, 36 k-points, 288-point k-mesh for the density of states): 4.1 min on 16 vCPUs (Intel Xeon).", "Together these used 3.8 vCPU-hours."]}}